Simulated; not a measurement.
{"material": "Ibam SiSe₂(110) on Pnma GeSe(100)", "family": "junctions of semiconductors and insulators", "design": {"substrate": "GeSe", "film": "SiSe2", "fit": 1}, "method": "One abrupt interface between two stoichiometric slabs in vacuum, at 0 K, with the film strained to the substrate. Indices are on the axes of each space group's standard setting. Each crystal was relaxed beforehand in r²SCAN+rVV10 in VASP. The learned potential PET-MAD ranked its faces and endings, and with D3 chose the arrangement, and but for magnetic metals and some other magnets set the film's thinning and inner displacements and each slab's far face, which DFT holds as they are. r²SCAN+rVV10 in our DFT code (PAW, 480 eV, dipole correction) relaxed up to 6 Å on each side of the interface, and the same atoms of each slab alone, for up to three pairs of endings. The values are those of the pair with the highest work of separation less the cost of its two cuts, which is the potential's less what the bare slabs gain in DFT. Band edges are those of the unstrained bulk crystals in HSE06, plus any spin–orbit shift from r²SCAN in VASP, lined up by the atoms' potentials in each slab's middle, and followed to the interface along any field there.", "check_against_measurements": {"summary": "The valence offsets were compared with published measurements on 103 pairs, whatever face was measured, and the conduction offsets on 40, many of them derived from measured gaps. They were 0.91 and 0.93 eV off (root mean square). Half of the valence offsets were within 0.38 eV, but 19 missed by over 1 eV, and the worst by 3.9 eV. Sorted afterwards, those with a face that is said to be made neutral by a partly filled plane, or with a warning of a field, did no better than predicting no change, and those with a gap of over 6 eV were about 1.2 eV off. The work and the dipole are unchecked. About a fifth of the library was added after this comparison: most of its magnets, ordered alloys and semimetals, every crystal of over 24 atoms, and those with Pr, Nd or a noble gas.", "properties": {"valence offset": {"bar": "missed, with a mean error in a change of 0.92 eV, against a bar of 0.35 and 1.76 for predicting no change", "least_change_taken_as_resolved": "0.95 eV"}, "conduction offset": {"bar": "missed, with a mean error in a change of 0.70 eV, against a bar of 0.35 and 1.42 for predicting no change", "least_change_taken_as_resolved": "0.95 eV"}}}, "known_limit": "Our DFT code often warns that a k-mesh, which is shifted off Γ, lacks the crystal's symmetry. For 107 bulk crystals with that warning, the HSE06 gaps were within 0.1 eV of VASP's. Its effect on the slabs is untested.", "warnings": ["Nothing tests how far the two crystals would react in time, or whether this interface could be grown. Other faces, endings or oxygen contents can give very different values."], "caution": "Some of these results are doubtful; see the notes after them.", "substrate": {"formula": "GeSe", "space_group": "Pnma", "lattice_lengths_A": [10.904, 3.785, 4.571], "face": "(100)", "cells_in_the_ending": 1, "outer_planes_before_relaxing": "GeSe, GeSe at 2.6 Å", "on_the_relaxed_bare_face": "each element's outermost atom lies at a depth of 0.0 Å for Ge and 0.2 Å for Se", "hse06_gap_eV": 1.33, "r2scan_rvv10_gap_without_spin_orbit_coupling_eV": 1.04, "spin_orbit_coupling_included": true, "bare_ionisation_energy_eV": 4.97, "bare_electron_affinity_eV": 3.63}, "film": {"formula": "SiSe2", "space_group": "Ibam", "lattice_lengths_A": [6.008, 9.642, 5.851], "face": "(110)", "cells_in_the_ending": 1, "outer_planes_before_relaxing": "Se, Se at 1.3 Å, Si₂ at 1.7 Å, Se at 2.2 Å", "on_the_relaxed_bare_face": "each element's outermost atom lies at a depth of 0.0 Å for Se and 1.7 Å for Si", "note": "The lattice lengths are the unstrained crystal's, and the bare levels the strained film's.", "hse06_gap_eV": 2.66, "r2scan_rvv10_gap_without_spin_orbit_coupling_eV": 2.04, "spin_orbit_coupling_included": true, "bare_ionisation_energy_eV": 6.22, "bare_electron_affinity_eV": 3.56}, "fit": "3 cells of SiSe₂(110) on 6 of GeSe(100), with [001] along [011], in 103.8 Å² and 192 atoms; the film is strained by +3.2% and +0.9% in the plane and −0.3% along its normal", "values": {"valence_offset_eV": -1.41, "conduction_offset_eV": -0.08, "work_of_separation_J_per_m2": 0.2, "shortest_distance_across_A": 3.35, "interface_dipole_eV": -0.16, "alignment": "between types I and II, as the two conduction edges are nearly level"}, "standard_errors": {}, "definitions": {"valence_offset_eV": "The film's valence edge less the substrate's.", "conduction_offset_eV": "The film's conduction edge less the substrate's.", "work_of_separation_J_per_m2": "The energy to part the interface into two relaxed slabs, with the film still strained.", "shortest_distance_across_A": "The shortest distance between an atom of the substrate and one of the film.", "interface_dipole_eV": "How far joining raises the film's levels against the substrate's, from where a common vacuum level puts them."}, "search": ["the learned potential PET-MAD, with D3's dispersion, relaxed 32 placings, and has a work of separation of 0.22 J/m² for this one", "GeSe ends, before relaxing and in one cell of its face, in GeSe, GeSe at 2.6 Å", "SiSe₂ ends, before relaxing and in one cell of its face, in Se, Se at 1.3 Å, Si₂ at 1.7 Å, Se at 2.2 Å"], "other_endings": [], "bonding": "shortest distance across 3.35 Å (Se–Ge, the film's atom first); contacts within 1.17 times their covalent radii and 0.7 Å of both atoms' shortest: none", "structure": {"cell_A": [[3.785, 4.571, 0.0], [-15.142, 9.142, 0.0], [0.0, 0.0, 60.48]], "symbols": "Ge Se Se Ge Ge Se Se Ge Ge Se Se Ge Ge Se Se Ge Ge Se Se Ge Ge Se Se Ge Ge Se Se Ge Ge Se Se Ge Ge Se Se Ge Ge Se Se Ge Ge Se Se Ge Ge Se Se Ge Ge Se Se Ge Ge Se Se Ge Ge Se Se Ge Ge Se Se Ge Ge Se Se Ge Ge Se Se Ge Ge Se Se Ge Ge Se Se Ge Ge Se Se Ge Ge Se Se Ge Ge Se Se Ge Ge Se Se Ge Ge Se Se Ge Ge Se Se Ge Ge Se Se Ge Ge Se Se Ge Ge Se Se Ge Ge Se Se Ge Se Se Si Si Se Se Se Se Si Si Se Se Se Se Si Si Se Se Se Se Si Si Se Se Se Se Si Si Se Se Se Se Si Si Se Se Se Se Si Si Se Se Se Se Si Si Se Se Se Se Si Si Se Se Se Se Si Si Se Se Se Se Si Si Se Se Se Se Si Si Se Se", "substrate_atoms": 120, "positions_from_the_learned_potential_A": [[-8.52, 11.96, 7.19], [-14.2, 9.11, 7.4], [-8.52, 11.4, 9.66], [-10.41, 9.69, 9.88], [-12.3, 8.61, 12.7], [-10.41, 11.48, 12.97], [-8.52, 9.19, 15.2], [-10.41, 10.9, 15.47], [-8.52, 11.96, 18.16], [-14.2, 9.09, 18.42], [-8.52, 11.38, 20.65], [-10.41, 9.67, 20.92], [-12.3, 8.61, 23.61], [-10.41, 11.48, 23.88], [-8.52, 9.19, 26.1], [-10.41, 10.9, 26.37], [-12.25, 7.44, 29.16], [-14.15, 9.15, 29.42], [-8.46, 11.43, 31.63], [-10.35, 9.72, 31.89], [-4.74, 7.39, 7.19], [-6.63, 9.11, 7.4], [-4.73, 6.83, 9.66], [-6.63, 5.12, 9.88], [-4.73, 8.61, 12.7], [-6.62, 6.91, 12.97], [-4.73, 4.62, 15.2], [-6.62, 6.33, 15.47], [-4.73, 7.39, 18.16], [-6.62, 9.09, 18.42], [-4.73, 6.81, 20.65], [-6.62, 5.1, 20.92], [-4.73, 8.61, 23.61], [-6.62, 6.91, 23.88], [-4.73, 4.62, 26.1], [-6.62, 6.33, 26.37], [-4.71, 7.38, 29.21], [-6.6, 9.1, 29.42], [-4.72, 6.81, 31.69], [-6.6, 5.07, 31.87], [-8.52, 7.39, 7.19], [-10.41, 9.11, 7.4], [-8.52, 6.83, 9.66], [-6.63, 9.69, 9.88], [-8.52, 8.61, 12.7], [-10.41, 6.91, 12.97], [-4.73, 9.19, 15.2], [-10.41, 6.33, 15.47], [-8.52, 7.39, 18.16], [-10.41, 9.09, 18.42], [-8.52, 6.81, 20.65], [-6.62, 9.67, 20.92], [-8.52, 8.61, 23.61], [-10.41, 6.91, 23.88], [-4.73, 9.19, 26.1], [-10.41, 6.33, 26.37], [-8.5, 7.4, 29.17], [-10.37, 9.14, 29.41], [-8.5, 6.81, 31.64], [-6.61, 9.69, 31.9], [-0.95, 7.39, 7.19], [-6.63, 4.54, 7.4], [-0.95, 6.83, 9.66], [-2.84, 5.12, 9.88], [-4.73, 4.04, 12.7], [-2.84, 6.91, 12.97], [-0.95, 4.62, 15.2], [-2.84, 6.33, 15.47], [-0.95, 7.39, 18.16], [-6.62, 4.52, 18.42], [-0.95, 6.81, 20.65], [-2.84, 5.1, 20.92], [-4.73, 4.04, 23.61], [-2.84, 6.91, 23.88], [-0.95, 4.62, 26.1], [-2.84, 6.33, 26.37], [-0.91, 7.38, 29.23], [-6.6, 4.52, 29.38], [-0.92, 6.82, 31.72], [-2.82, 5.1, 31.89], [-12.31, 11.96, 7.19], [0.94, 4.54, 7.4], [-12.3, 11.4, 9.66], [-14.2, 9.69, 9.88], [2.84, 4.04, 12.7], [0.95, 2.34, 12.97], [-12.3, 9.19, 15.2], [0.95, 1.75, 15.47], [-12.3, 11.96, 18.16], [0.95, 4.52, 18.42], [-12.3, 11.38, 20.65], [-14.2, 9.67, 20.92], [2.84, 4.04, 23.61], [0.95, 2.34, 23.88], [-12.3, 9.19, 26.1], [0.95, 1.75, 26.37], [-12.25, 12.0, 29.2], [0.99, 4.57, 29.39], [-12.25, 11.43, 31.69], [-14.15, 9.72, 31.9], [-0.95, 2.82, 7.19], [-2.84, 4.54, 7.4], [-0.95, 2.26, 9.66], [0.94, 5.12, 9.88], [-0.95, 4.04, 12.7], [-2.84, 2.34, 12.97], [2.84, 4.62, 15.2], [-2.84, 1.75, 15.47], [-0.95, 2.82, 18.16], [-2.84, 4.52, 18.42], [-0.95, 2.23, 20.65], [0.95, 5.1, 20.92], [-0.95, 4.04, 23.61], [-2.84, 2.34, 23.88], [2.84, 4.62, 26.1], [-2.84, 1.75, 26.37], [-0.9, 2.85, 29.2], [-2.82, 4.55, 29.41], [-0.9, 2.29, 31.68], [1.01, 5.11, 31.88], [-4.42, 4.4, 53.29], [-4.08, 7.97, 51.99], [-3.73, 5.74, 51.59], [-5.61, 3.45, 51.59], [-1.47, 5.8, 51.21], [-4.92, 4.8, 49.88], [-2.42, 2.01, 48.24], [-2.09, 5.58, 47.01], [-1.74, 3.37, 46.53], [0.15, 5.66, 46.53], [-5.81, 4.98, 46.06], [-2.95, 2.45, 44.82], [-2.47, 5.98, 43.16], [-5.92, 4.97, 41.93], [-1.79, 7.33, 41.45], [-3.69, 5.06, 41.45], [-3.34, 2.85, 40.97], [-3.01, 6.42, 39.74], [-6.18, 5.76, 38.15], [-3.68, 3.07, 36.94], [0.44, 5.43, 36.44], [-1.45, 3.13, 36.44], [-3.41, 7.33, 35.89], [-0.87, 4.58, 34.78], [-6.95, 10.49, 53.29], [-10.39, 9.49, 51.99], [-10.04, 7.27, 51.59], [-8.14, 9.55, 51.59], [-7.78, 7.32, 51.21], [-7.44, 10.9, 49.88], [-4.94, 8.11, 48.24], [-8.39, 7.1, 47.01], [-8.05, 4.89, 46.53], [-6.16, 7.19, 46.53], [-8.33, 11.07, 46.06], [-5.48, 8.55, 44.82], [-8.78, 7.5, 43.16], [-8.45, 11.07, 41.93], [-8.1, 8.86, 41.45], [-10.0, 6.58, 41.45], [-5.86, 8.94, 40.97], [-9.32, 7.94, 39.74], [-9.25, 11.19, 38.11], [-5.96, 9.43, 36.98], [-5.61, 7.23, 36.5], [-7.52, 4.95, 36.48], [-10.31, 8.21, 35.82], [-6.99, 6.46, 34.85], [1.88, 2.87, 53.29], [-1.55, 1.87, 51.99], [2.58, 4.22, 51.59], [0.7, 1.93, 51.59], [-14.09, 8.84, 51.21], [1.39, 3.28, 49.88], [-11.25, 9.63, 48.24], [-10.92, 13.2, 47.01], [-10.57, 10.99, 46.53], [-12.47, 8.71, 46.53], [0.5, 3.45, 46.06], [-11.79, 10.07, 44.82], [-11.3, 13.59, 43.16], [0.39, 3.45, 41.93], [0.73, 1.24, 41.45], [2.62, 3.53, 41.45], [-12.17, 10.47, 40.97], [-0.48, 0.32, 39.74], [-0.12, 3.98, 38.11], [-12.84, 10.29, 37.0], [-12.5, 8.1, 36.45], [-10.62, 10.39, 36.47], [-1.14, 0.95, 35.84], [-10.1, 11.87, 34.82]], "relaxed_positions_A": [[-8.52, 11.96, 7.19], [-14.2, 9.11, 7.4], [-8.52, 11.4, 9.66], [-10.41, 9.69, 9.88], [-12.3, 8.61, 12.7], [-10.41, 11.48, 12.97], [-8.52, 9.19, 15.2], [-10.41, 10.9, 15.47], [-8.52, 11.96, 18.16], [-14.2, 9.09, 18.42], [-8.52, 11.38, 20.65], [-10.41, 9.67, 20.92], [-12.3, 8.61, 23.61], [-10.41, 11.48, 23.88], [-8.52, 9.19, 26.1], [-10.41, 10.9, 26.37], [-12.26, 7.43, 29.13], [-14.16, 9.14, 29.4], [-8.46, 11.41, 31.61], [-10.35, 9.71, 31.87], [-4.74, 7.39, 7.19], [-6.63, 9.11, 7.4], [-4.73, 6.83, 9.66], [-6.63, 5.12, 9.88], [-4.73, 8.61, 12.7], [-6.62, 6.91, 12.97], [-4.73, 4.62, 15.2], [-6.62, 6.33, 15.47], [-4.73, 7.39, 18.16], [-6.62, 9.09, 18.42], [-4.73, 6.81, 20.65], [-6.62, 5.1, 20.92], [-4.73, 8.61, 23.61], [-6.62, 6.91, 23.88], [-4.73, 4.62, 26.1], [-6.62, 6.33, 26.37], [-4.72, 7.36, 29.18], [-6.61, 9.08, 29.4], [-4.73, 6.8, 31.68], [-6.62, 5.06, 31.82], [-8.52, 7.39, 7.19], [-10.41, 9.11, 7.4], [-8.52, 6.83, 9.66], [-6.63, 9.69, 9.88], [-8.52, 8.61, 12.7], [-10.41, 6.91, 12.97], [-4.73, 9.19, 15.2], [-10.41, 6.33, 15.47], [-8.52, 7.39, 18.16], [-10.41, 9.09, 18.42], [-8.52, 6.81, 20.65], [-6.62, 9.67, 20.92], [-8.52, 8.61, 23.61], [-10.41, 6.91, 23.88], [-4.73, 9.19, 26.1], [-10.41, 6.33, 26.37], [-8.5, 7.4, 29.14], [-10.37, 9.13, 29.39], [-8.51, 6.8, 31.61], [-6.61, 9.68, 31.87], [-0.95, 7.39, 7.19], [-6.63, 4.54, 7.4], [-0.95, 6.83, 9.66], [-2.84, 5.12, 9.88], [-4.73, 4.04, 12.7], [-2.84, 6.91, 12.97], [-0.95, 4.62, 15.2], [-2.84, 6.33, 15.47], [-0.95, 7.39, 18.16], [-6.62, 4.52, 18.42], [-0.95, 6.81, 20.65], [-2.84, 5.1, 20.92], [-4.73, 4.04, 23.61], [-2.84, 6.91, 23.88], [-0.95, 4.62, 26.1], [-2.84, 6.33, 26.37], [-0.92, 7.37, 29.2], [-6.61, 4.5, 29.35], [-0.92, 6.81, 31.71], [-2.83, 5.09, 31.86], [-12.31, 11.96, 7.19], [0.94, 4.54, 7.4], [-12.3, 11.4, 9.66], [-14.2, 9.69, 9.88], [2.84, 4.04, 12.7], [0.95, 2.34, 12.97], [-12.3, 9.19, 15.2], [0.95, 1.75, 15.47], [-12.3, 11.96, 18.16], [0.95, 4.52, 18.42], [-12.3, 11.38, 20.65], [-14.2, 9.67, 20.92], [2.84, 4.04, 23.61], [0.95, 2.34, 23.88], [-12.3, 9.19, 26.1], [0.95, 1.75, 26.37], [-12.26, 12.0, 29.18], [0.99, 4.57, 29.37], [-12.25, 11.43, 31.68], [-14.15, 9.72, 31.88], [-0.95, 2.82, 7.19], [-2.84, 4.54, 7.4], [-0.95, 2.26, 9.66], [0.94, 5.12, 9.88], [-0.95, 4.04, 12.7], [-2.84, 2.34, 12.97], [2.84, 4.62, 15.2], [-2.84, 1.75, 15.47], [-0.95, 2.82, 18.16], [-2.84, 4.52, 18.42], [-0.95, 2.23, 20.65], [0.95, 5.1, 20.92], [-0.95, 4.04, 23.61], [-2.84, 2.34, 23.88], [2.84, 4.62, 26.1], [-2.84, 1.75, 26.37], [-0.9, 2.85, 29.18], [-2.82, 4.53, 29.39], [-0.9, 2.28, 31.68], [1.01, 5.11, 31.85], [-4.42, 4.42, 53.26], [-4.07, 7.99, 51.96], [-3.72, 5.76, 51.56], [-5.61, 3.47, 51.56], [-1.47, 5.82, 51.19], [-4.92, 4.82, 49.85], [-2.42, 2.03, 48.21], [-2.08, 5.6, 46.98], [-1.73, 3.39, 46.5], [0.15, 5.69, 46.5], [-5.81, 5.0, 46.03], [-2.95, 2.48, 44.79], [-2.47, 6.0, 43.13], [-5.92, 4.99, 41.9], [-1.79, 7.36, 41.42], [-3.68, 5.08, 41.42], [-3.34, 2.87, 40.95], [-3.0, 6.44, 39.71], [-6.19, 5.75, 38.14], [-3.69, 3.06, 36.92], [0.43, 5.42, 36.42], [-1.45, 3.12, 36.43], [-3.42, 7.33, 35.87], [-0.88, 4.57, 34.76], [-6.95, 10.51, 53.26], [-10.38, 9.51, 51.96], [-10.03, 7.29, 51.56], [-8.13, 9.57, 51.56], [-7.78, 7.34, 51.19], [-7.44, 10.92, 49.85], [-4.94, 8.13, 48.21], [-8.39, 7.12, 46.98], [-8.04, 4.92, 46.5], [-6.15, 7.21, 46.5], [-8.33, 11.1, 46.03], [-5.48, 8.57, 44.79], [-8.78, 7.52, 43.13], [-8.44, 11.09, 41.9], [-8.1, 8.88, 41.42], [-9.99, 6.6, 41.42], [-5.86, 8.96, 40.95], [-9.31, 7.96, 39.71], [-9.25, 11.22, 38.1], [-5.96, 9.43, 37.0], [-5.62, 7.23, 36.49], [-7.53, 4.95, 36.47], [-10.3, 8.22, 35.83], [-7.0, 6.46, 34.84], [1.89, 2.9, 53.26], [-1.55, 1.89, 51.96], [2.58, 4.24, 51.56], [0.7, 1.95, 51.56], [-14.08, 8.86, 51.19], [1.39, 3.3, 49.85], [-11.25, 9.65, 48.21], [-10.92, 13.22, 46.98], [-10.57, 11.01, 46.5], [-12.46, 8.73, 46.5], [0.5, 3.48, 46.03], [-11.78, 10.09, 44.79], [-11.3, 13.62, 43.13], [0.39, 3.47, 41.9], [0.74, 1.26, 41.42], [2.63, 3.56, 41.42], [-12.17, 10.49, 40.95], [-0.48, 0.34, 39.71], [-0.14, 3.97, 38.1], [-12.83, 10.32, 36.98], [-12.51, 8.12, 36.43], [-10.61, 10.4, 36.44], [-1.14, 0.93, 35.85], [-10.1, 11.89, 34.79]], "largest_force_eV_per_A": 0.021}, "notes_on_the_results": {"warnings": ["The calculated cell of GeSe differs in shape from its measured one by over 5%, so the fit and the strains may not be the real crystal's."]}, "run_times": ["structure search with the learned potential PET-MAD and D3 (192 atoms): 442 s on 16 vCPUs (AMD EPYC).", "r²SCAN+rVV10 potentials and edges of a bulk crystal in our DFT code, 2 runs (6 to 8 atoms): 6 to 7 s each on 16 vCPUs (AMD EPYC).", "HSE06 band edges of a bulk crystal in our DFT code, 2 runs (6 to 8 atoms): 10 to 11 s each on 16 vCPUs (AMD EPYC).", "r²SCAN+rVV10 relaxation of a slab in our DFT code, 3 runs (72 to 192 atoms): 55 to 750 s each on 16 vCPUs (AMD EPYC).", "r²SCAN+rVV10 single point of a slab in our DFT code, 3 runs (72 to 192 atoms): 43 to 332 s each on 16 vCPUs (AMD EPYC, Intel Xeon)."]}